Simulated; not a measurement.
{"formula": "Ca2NiIrSb2", "space_group": "Ibam", "property": "Bader charges", "method": {"name": "r²SCAN, with Bader's analysis of the density", "program": "our DFT code", "known_error": "In our tests on over 100 crystals, our DFT code's and VASP's mean charges of an element differed by 0.01 e in the median, and by about 0.3 e at most, in perchlorates, where our DFT code's match a calculation with all the electrons."}, "notes": ["A Bader charge is not an oxidation state: in a salt it's usually smaller, and in an alloy it also counts how the atoms share the space.", "Our own script averages the atoms' charges, and gives any maximum of the density on a bond between two like atoms of a non-metal or metalloid to those atoms.", "Electrons between the atoms, as in an electride, count as an atom's unless the density has a maximum there.", "The values leave out spin–orbit coupling.", "The remaining notes are on the crystal's structure and ground state.", "r²SCAN can give a metal moments that are too large, or that the real one lacks, and can choose the wrong order."], "caution": "The crystal's structure or ground state is in some doubt; see the notes after the results.", "values": {"mean_charges_e": {"Ca": 1.35, "Ni": -0.22, "Ir": -1.05, "Sb": -0.72}, "mean_basin_volumes_Å3": {"Ca": 14.6, "Ni": 14.8, "Ir": 22.9, "Sb": 33.6}}, "structure": {"cell": {"a": 6.152, "b": 14.169, "c": 6.146}, "sites": [["Ca", "8j", 0.2371, 0.3448, 0], ["Ni", "4a", 0, 0, 0.25], ["Ir", "4b", 0.5, 0, 0.25], ["Sb", "8j", 0.2331, 0.1066, 0]], "relaxed_in": "r²SCAN", "starting_structure": "a calculated one from the Alexandria database"}, "ground_state": {"method": "r²SCAN", "program": "our DFT code", "energy_above_hull_meV_per_atom": 95, "magnetic_order": "antiferromagnetic", "kind_of_order_is_decided_in_this_method": false}, "notes_on_the_results": {"notes": ["The remaining notes are on the crystal's structure and ground state.", "The magnetic order is undecided, since the lowest states are too close to rank with confidence."]}, "run_times": {"this_property": ["Our DFT code, r²SCAN single point with Bader charges (24 atoms, 160 k-points, spin-polarised): 1.9 min on 16 vCPUs (AMD EPYC)."]}}